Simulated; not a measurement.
{"material": "Li(110) on MgAl₂O₄(001) (spinel structure)", "family": "metal films on ceramics with which they would react", "design": {"metal": "Li(110)", "substrate": "MgAl2O4(001)"}, "interface": "Li(110) on MgAl₂O₄(001) (spinel structure)", "metal_structure": "bcc", "model": "A clean film on a clean face, at 0 K. It is strained to a common cell with at least six of its atoms to a layer, and never to a smaller one or a multiple of that, even where the two lattices match, so it usually meets the face at many different sites. The work of adhesion is the work to part them, or twice the metal's surface energy if that is less. The contact angle follows from it by the Young–Dupré equation.", "method": "r²SCAN+rVV10 with PAW at 450 eV, in the DFT code. The learned potential PET-MAD searched for the face's reconstruction and the film's placing, and DFT relaxed the lowest that it found, with the ceramic's lower half held and the film's outer layers rigid. There is no dipole correction. The metal's surface energy is for the film's own strain, by r²SCAN+rVV10, with its own PAW datasets and a smooth cutoff centred on 300 eV. The crystal was strained in the plane as the film is, and its planes' spacing was relaxed. A slab of eight such planes, with one cell in the plane and so no room to reconstruct, was relaxed, and counted from that crystal. With no strain that method gives 0.54 J/m², against 0.55 at 450 eV in the DFT code. Each material's crystal, the ceramic's surface energy and an insulator's band edges were calculated once beforehand, and aren't among this design's timed runs. The crystals and edges are from the DFT code, and a surface energy whose method isn't given above is from the DFT code.", "check_against_measurements": {"summary": "This method failed its check. On 45 pairs that would react, changes in the work of adhesion were 1.3 J/m² from those of liquid drops, mostly read at second hand, where 0.45 was allowed and predicting none gives 0.94. Under half of the large changes had the right sign. The drops' works were divided by 0.78, for temperature. A real drop lies on the products of its reaction, while this film lies on the unreacted crystal. The angle was not scored, and the height and any barrier are unchecked.", "properties": {}}, "warnings": ["This face is polar, so half of its outermost plane was moved to the slab's other side. A real one may be compensated otherwise."], "caution": "Some of these results are doubtful; see the notes after them.", "work_of_adhesion_J_per_m2": 0.75, "work_to_part_J_per_m2": 0.75, "work_to_part_before_sides_relax_J_per_m2": 1.03, "work_to_part_by_PET_MAD_J_per_m2": 0.61, "given_back_as_sides_relax_J_per_m2": {"film": 0.17, "ceramic": 0.11}, "contact_angle_degrees": 55, "metal_surface_energy_J_per_m2": 0.47, "ceramic_surface_energy_mean_of_both_faces_J_per_m2": 1.57, "first_layer_above_highest_ceramic_atom_angstrom": 1.88, "first_layer_to_nearest_ceramic_atom": {"Li–Mg": {"least_angstrom": 2.88, "mean_angstrom": 3.02, "film_atoms": 14, "film_atoms_near_the_least": 12, "near_means_within_angstrom": 0.35}, "Li–O": {"least_angstrom": 1.91, "mean_angstrom": 1.99, "film_atoms": 14, "film_atoms_near_the_least": 14, "near_means_within_angstrom": 0.35}, "Li–Al": {"least_angstrom": 2.74, "mean_angstrom": 2.83, "film_atoms": 14, "film_atoms_near_the_least": 14, "near_means_within_angstrom": 0.35}}, "in_the_top_angstrom_of_a_cell_of_the_bare_face": "8 O, 3 Mg and 4 Al", "area_angstrom2": 130.2, "film_principal_strains": [0.0908, -0.0007], "angle_as_laid_between_film_shortest_in_plane_bond_and_face_shortest_repeat_degrees": 21.8, "k_mesh": [3, 2, 1], "electron_barrier_with_HSE06_edges_eV": 1.68, "ceramic_HSE06_gap_on_its_mesh_eV": 7.25, "barrier_range_over_the_middle_atoms_eV": 0.5, "barrier_definition": "The bulk's HSE06 conduction edge, lined up on the electrostatic potential at the slab's middle atoms, less the slab's r²SCAN+rVV10 Fermi level. The range is the span of those atoms' line-ups. That span is between single sites of a thin, relaxed slab, and isn't the mean's error. In 173 test designs the innermost atoms alone moved the mean by at most about 0.25 eV.", "bulk_HSE06_and_r2SCAN_edges_seconds_on_16_CPUs": 7, "registry": "Every atom of the first layer ends atop one O of the ceramic, within 0.49 Å sideways.", "structure_relaxed_by_PET_MAD": {"cell_angstrom": [[5.706, 5.706, 0.0], [-11.412, 11.412, 0.0], [0.0, 0.0, 26.45]], "elements": ["Mg", "Mg", "O", "O", "O", "O", "O", "O", "O", "O", "Al", "Al", "Al", "Al", "Al", "Al", "Al", "Al", "O", "O", "O", "O", "O", "O", "O", "O", "Mg", "Mg", "Mg", "Mg", "O", "O", "O", "O", "O", "O", "O", "O", "Al", "Al", "Al", "Al", "Al", "Al", "Al", "Al", "O", "O", "O", "O", "O", "O", "O", "O", "Mg", "Mg", "Mg", "Mg", "O", "O", "O", "O", "O", "O", "O", "O", "Al", "Al", "Al", "Al", "Al", "Al", "Al", "Al", "O", "O", "O", "O", "O", "O", "O", "O", "Mg", "Mg", "Mg", "Mg", "O", "O", "O", "O", "O", "O", "O", "O", "Al", "Al", "Al", "Al", "Al", "Al", "Al", "Al", "O", "O", "O", "O", "O", "O", "O", "O", "Mg", "Mg", "Li", "Li", "Li", "Li", "Li", "Li", "Li", "Li", "Li", "Li", "Li", "Li", "Li", "Li", "Li", "Li", "Li", "Li", "Li", "Li", "Li", "Li", "Li", "Li", "Li", "Li", "Li", "Li", "Li", "Li", "Li", "Li", "Li", "Li", "Li", "Li", "Li", "Li", "Li", "Li", "Li", "Li", "Li", "Li", "Li", "Li", "Li", "Li", "Li", "Li", "Li", "Li", "Li", "Li", "Li", "Li"], "positions_angstrom": [[-1.418, 1.421, 5.718], [-7.124, 7.127, 5.718], [-0.004, 11.315, 5.502], [-5.71, 17.021, 5.502], [0.004, 5.427, 5.536], [-5.702, 11.133, 5.536], [-0.007, 8.838, 5.535], [-5.713, 14.544, 5.535], [0.0, 2.95, 5.5], [-5.706, 8.656, 5.5], [-7.097, 15.674, 5.802], [-1.391, 9.968, 5.802], [-1.378, 4.291, 5.783], [-7.084, 9.997, 5.783], [1.39, 4.299, 5.802], [-4.316, 10.005, 5.802], [1.378, 9.973, 5.784], [-4.329, 15.679, 5.784], [2.936, 5.534, 5.738], [-2.77, 11.24, 5.738], [-2.94, 5.535, 5.719], [-8.646, 11.241, 5.719], [2.767, 3.025, 5.738], [-2.94, 8.731, 5.738], [-2.769, 3.024, 5.719], [-8.475, 8.73, 5.719], [-0.001, 7.133, 6.464], [-5.707, 12.839, 6.464], [1.419, 1.432, 5.716], [-4.287, 7.138, 5.716], [1.6, 4.295, 7.634], [-4.106, 10.001, 7.634], [-4.114, 4.265, 7.608], [-9.82, 9.971, 7.608], [4.105, 4.264, 7.634], [-1.601, 9.97, 7.634], [-1.593, 4.294, 7.608], [-7.299, 10.0, 7.608], [-8.536, 14.266, 7.757], [-2.83, 8.56, 7.757], [2.826, 8.565, 7.715], [-2.88, 14.271, 7.715], [-2.826, 5.7, 7.714], [-8.533, 11.407, 7.714], [2.828, 5.705, 7.757], [-2.878, 11.411, 7.757], [-1.541, 7.128, 7.762], [-7.247, 12.835, 7.762], [4.064, 7.136, 7.731], [-1.642, 12.842, 7.731], [-4.065, 7.128, 7.731], [-9.771, 12.834, 7.731], [1.539, 7.137, 7.762], [-4.167, 12.843, 7.762], [-0.0, 9.986, 8.686], [-5.706, 15.692, 8.686], [-0.0, 4.28, 8.686], [-5.706, 9.986, 8.686], [-2.838, 8.344, 9.647], [-8.556, 14.045, 9.658], [2.844, 8.443, 9.598], [-2.855, 14.14, 9.611], [-2.845, 5.823, 9.598], [-8.552, 11.536, 9.61], [2.837, 5.923, 9.646], [-2.85, 11.632, 9.662], [-9.982, 12.818, 9.577], [-4.281, 7.11, 9.605], [1.412, 7.162, 9.645], [-4.29, 12.856, 9.662], [-1.412, 7.105, 9.65], [-7.12, 12.812, 9.658], [-1.427, 1.454, 9.596], [-7.131, 7.156, 9.571], [0.01, 2.677, 9.758], [-5.752, 8.388, 9.764], [0.018, 8.398, 9.84], [-5.686, 14.106, 9.825], [-0.013, 5.867, 9.834], [-5.724, 11.573, 9.845], [0.041, 0.173, 9.743], [-5.72, 5.882, 9.766], [2.872, 5.75, 11.656], [-2.823, 11.366, 11.666], [-2.854, 4.281, 10.804], [-8.55, 9.985, 10.817], [-1.28, 7.177, 11.726], [-6.988, 12.95, 11.727], [-1.276, 1.367, 11.564], [-6.937, 7.061, 11.781], [1.247, 1.487, 11.726], [-4.423, 7.195, 11.567], [1.284, 7.081, 11.735], [-4.412, 12.763, 11.717], [-0.014, 5.653, 11.693], [-5.73, 11.388, 11.732], [-5.691, 17.106, 11.563], [0.057, 11.419, 11.609], [0.028, 8.6, 11.709], [-5.678, 14.311, 11.671], [-0.048, 2.842, 11.596], [-5.721, 8.575, 11.602], [1.301, 4.279, 11.908], [-4.389, 9.936, 11.924], [1.218, 10.03, 11.893], [-4.506, 15.72, 11.871], [-1.299, 9.977, 11.918], [-7.012, 15.756, 11.905], [-1.211, 4.232, 11.879], [-6.906, 9.967, 11.889], [-2.871, 8.521, 11.655], [2.836, 2.91, 11.656], [10.03, 10.193, 13.849], [7.063, 9.986, 13.866], [4.192, 9.51, 13.716], [7.313, 13.107, 13.673], [4.167, 12.561, 13.651], [1.529, 10.459, 13.739], [4.365, 15.624, 13.865], [1.355, 15.553, 13.869], [-1.312, 12.909, 13.779], [1.476, 18.517, 13.708], [-1.493, 15.83, 13.778], [-4.199, 15.573, 13.741], [-1.444, 18.671, 13.738], [7.123, 7.002, 13.679], [5.695, 4.2, 16.162], [8.503, 8.718, 15.942], [5.499, 7.692, 15.879], [8.551, 11.95, 15.934], [5.511, 11.103, 15.907], [2.769, 9.7, 16.186], [5.698, 14.193, 15.849], [2.644, 13.284, 15.874], [0.035, 11.708, 15.986], [2.82, 16.583, 16.011], [-0.148, 14.839, 16.105], [-2.955, 13.945, 16.093], [-0.05, 17.955, 15.927], [-2.995, 17.056, 16.078], [9.565, 10.72, 18.494], [6.712, 9.498, 18.494], [3.859, 8.275, 18.494], [6.712, 12.758, 18.494], [3.859, 11.536, 18.494], [1.006, 10.313, 18.494], [3.859, 14.796, 18.494], [1.006, 13.573, 18.494], [-1.847, 12.351, 18.494], [1.006, 16.834, 18.494], [-1.847, 15.611, 18.494], [-4.7, 14.388, 18.494], [-1.847, 18.872, 18.494], [6.712, 6.237, 18.494], [5.286, 3.995, 20.95], [8.139, 8.479, 20.95], [5.286, 7.256, 20.95], [8.139, 11.739, 20.95], [5.286, 10.516, 20.95], [2.433, 9.294, 20.95], [5.286, 13.777, 20.95], [2.433, 12.554, 20.95], [-0.42, 11.332, 20.95], [2.433, 15.815, 20.95], [-0.42, 14.592, 20.95], [-3.274, 13.37, 20.95], [-0.42, 17.853, 20.95], [-3.274, 16.63, 20.95]]}, "structure_relaxed_by_DFT": {"cell_angstrom": [[5.706, 5.706, 0.0], [-11.412, 11.412, 0.0], [0.0, 0.0, 26.45]], "elements": ["Mg", "Mg", "O", "O", "O", "O", "O", "O", "O", "O", "Al", "Al", "Al", "Al", "Al", "Al", "Al", "Al", "O", "O", "O", "O", "O", "O", "O", "O", "Mg", "Mg", "Mg", "Mg", "O", "O", "O", "O", "O", "O", "O", "O", "Al", "Al", "Al", "Al", "Al", "Al", "Al", "Al", "O", "O", "O", "O", "O", "O", "O", "O", "Mg", "Mg", "Mg", "Mg", "O", "O", "O", "O", "O", "O", "O", "O", "Al", "Al", "Al", "Al", "Al", "Al", "Al", "Al", "O", "O", "O", "O", "O", "O", "O", "O", "Mg", "Mg", "Mg", "Mg", "O", "O", "O", "O", "O", "O", "O", "O", "Al", "Al", "Al", "Al", "Al", "Al", "Al", "Al", "O", "O", "O", "O", "O", "O", "O", "O", "Mg", "Mg", "Li", "Li", "Li", "Li", "Li", "Li", "Li", "Li", "Li", "Li", "Li", "Li", "Li", "Li", "Li", "Li", "Li", "Li", "Li", "Li", "Li", "Li", "Li", "Li", "Li", "Li", "Li", "Li", "Li", "Li", "Li", "Li", "Li", "Li", "Li", "Li", "Li", "Li", "Li", "Li", "Li", "Li", "Li", "Li", "Li", "Li", "Li", "Li", "Li", "Li", "Li", "Li", "Li", "Li", "Li", "Li"], "positions_angstrom": [[-1.418, 1.421, 5.718], [-7.124, 7.127, 5.718], [-0.004, 11.315, 5.502], [-5.71, 17.021, 5.502], [0.004, 5.427, 5.536], [-5.702, 11.133, 5.536], [-0.007, 8.838, 5.535], [-5.713, 14.544, 5.535], [0.0, 2.95, 5.5], [-5.706, 8.656, 5.5], [-7.097, 15.674, 5.802], [-1.391, 9.968, 5.802], [-1.378, 4.291, 5.783], [-7.084, 9.997, 5.783], [1.39, 4.299, 5.802], [-4.316, 10.005, 5.802], [1.378, 9.973, 5.784], [-4.329, 15.679, 5.784], [2.936, 5.534, 5.738], [-2.77, 11.24, 5.738], [-2.94, 5.535, 5.719], [-8.646, 11.241, 5.719], [2.767, 3.025, 5.738], [-2.94, 8.731, 5.738], [-2.769, 3.024, 5.719], [-8.475, 8.73, 5.719], [-0.001, 7.133, 6.464], [-5.707, 12.839, 6.464], [1.419, 1.432, 5.716], [-4.287, 7.138, 5.716], [1.6, 4.295, 7.634], [-4.106, 10.001, 7.634], [-4.114, 4.265, 7.608], [-9.82, 9.971, 7.608], [4.105, 4.264, 7.634], [-1.601, 9.97, 7.634], [-1.593, 4.294, 7.608], [-7.299, 10.0, 7.608], [-8.536, 14.266, 7.757], [-2.83, 8.56, 7.757], [2.826, 8.565, 7.715], [-2.88, 14.271, 7.715], [-2.826, 5.7, 7.714], [-8.533, 11.407, 7.714], [2.828, 5.705, 7.757], [-2.878, 11.411, 7.757], [-1.541, 7.128, 7.762], [-7.247, 12.835, 7.762], [4.064, 7.136, 7.731], [-1.642, 12.842, 7.731], [-4.065, 7.128, 7.731], [-9.771, 12.834, 7.731], [1.539, 7.137, 7.762], [-4.167, 12.843, 7.762], [0.0, 9.986, 8.686], [-5.706, 15.692, 8.686], [0.0, 4.28, 8.686], [-5.706, 9.986, 8.686], [-2.842, 8.345, 9.637], [-8.556, 14.051, 9.637], [2.844, 8.443, 9.586], [-2.862, 14.14, 9.596], [-2.846, 5.823, 9.586], [-8.552, 11.535, 9.595], [2.839, 5.921, 9.633], [-2.859, 11.626, 9.64], [-9.986, 12.817, 9.597], [-4.287, 7.112, 9.602], [1.412, 7.158, 9.659], [-4.296, 12.858, 9.669], [-1.415, 7.109, 9.66], [-7.12, 12.817, 9.668], [-1.42, 1.448, 9.601], [-7.135, 7.153, 9.6], [0.004, 2.679, 9.738], [-5.744, 8.389, 9.734], [0.015, 8.4, 9.816], [-5.69, 14.107, 9.814], [-0.017, 5.868, 9.81], [-5.726, 11.569, 9.823], [0.034, 0.17, 9.731], [-5.712, 5.879, 9.738], [2.87, 5.75, 11.658], [-2.841, 11.352, 11.637], [-2.855, 4.28, 10.796], [-8.558, 9.985, 10.801], [-1.292, 7.173, 11.66], [-7.011, 12.93, 11.646], [-1.278, 1.369, 11.525], [-6.973, 7.068, 11.648], [1.269, 1.484, 11.637], [-4.433, 7.189, 11.53], [1.291, 7.084, 11.659], [-4.407, 12.76, 11.648], [-0.015, 5.652, 11.667], [-5.733, 11.377, 11.701], [-5.706, 17.105, 11.568], [0.04, 11.414, 11.581], [0.018, 8.605, 11.68], [-5.689, 14.306, 11.681], [-0.041, 2.846, 11.586], [-5.712, 8.573, 11.571], [1.306, 4.28, 11.809], [-4.391, 9.935, 11.836], [1.203, 10.031, 11.836], [-4.516, 15.724, 11.814], [-1.308, 9.985, 11.821], [-7.027, 15.745, 11.828], [-1.204, 4.234, 11.828], [-6.902, 9.95, 11.825], [-2.878, 8.514, 11.671], [2.837, 2.918, 11.629], [10.017, 10.127, 13.812], [7.029, 9.986, 13.814], [4.21, 9.544, 13.684], [7.233, 13.04, 13.681], [4.205, 12.604, 13.646], [1.47, 10.384, 13.709], [4.356, 15.641, 13.814], [1.337, 15.616, 13.822], [-1.369, 12.897, 13.711], [1.429, 18.52, 13.662], [-1.474, 15.804, 13.722], [-4.249, 15.597, 13.698], [-1.432, 18.612, 13.678], [7.138, 7.034, 13.629], [5.664, 4.118, 16.098], [8.394, 8.67, 15.938], [5.41, 7.512, 15.752], [8.478, 11.9, 15.958], [5.477, 11.006, 15.93], [2.72, 9.65, 16.16], [5.632, 14.165, 15.883], [2.557, 13.218, 15.826], [-0.017, 11.742, 15.957], [2.804, 16.468, 16.023], [-0.181, 14.913, 16.102], [-2.955, 13.854, 16.039], [-0.088, 18.019, 15.95], [-3.019, 16.981, 16.037], [9.594, 10.747, 18.439], [6.741, 9.524, 18.439], [3.888, 8.301, 18.439], [6.741, 12.785, 18.439], [3.888, 11.562, 18.439], [1.035, 10.339, 18.439], [3.888, 14.822, 18.439], [1.035, 13.6, 18.439], [-1.818, 12.377, 18.439], [1.035, 16.86, 18.439], [-1.818, 15.638, 18.439], [-4.671, 14.415, 18.439], [-1.818, 18.898, 18.439], [6.741, 6.263, 18.439], [5.315, 4.022, 20.895], [8.168, 8.505, 20.895], [5.315, 7.282, 20.895], [8.168, 11.766, 20.895], [5.315, 10.543, 20.895], [2.462, 9.32, 20.895], [5.315, 13.804, 20.895], [2.462, 12.581, 20.895], [-0.391, 11.358, 20.895], [2.462, 15.841, 20.895], [-0.391, 14.619, 20.895], [-3.244, 13.396, 20.895], [-0.391, 17.879, 20.895], [-3.244, 16.657, 20.895]]}, "notes_on_the_results": {"warnings": ["The first layer's atoms have moved sideways against one another by 0.7 Å in rms, so that layer has turned or rearranged under the rest of the film, and the results are for that structure. In PET-MAD this placing takes 0.61 J/m² to part, against a median of 0.60 for all 16.", "To fit the cell, the film's area is enlarged by over 5%, and it's strained by over 7% in one direction, far more than a thick film would hold. The metal's surface energy is that strained film's. The comparison with measurements used unstrained ones, so it doesn't test this one.", "The work to part, the contact angle and any cap on the work of adhesion are the strained film's too. A thick film or a drop would shed the strain, and its values would need a less strained cell.", "By PET-MAD's energies of known phases, these two would react, by 0.14 eV an atom. This is their contact before any new phase has grown."]}, "run_times": ["search of a film's placings with PET-MAD (168 atoms): 152 s on 16 vCPUs (AMD EPYC).", "r²SCAN+rVV10 relaxation of a slab, 5 runs (56 to 168 atoms): 29 to 368 s each on 16 vCPUs (AMD EPYC, Intel Xeon).", "r²SCAN+rVV10 levels of a slab (168 atoms): 78 s on 16 vCPUs (Intel Xeon).", "r²SCAN+rVV10 relaxation of a metal's crystal and slab, 2 runs (1 to 8 atoms): 14 to 19 s each on 16 vCPUs (Intel Xeon)."]}